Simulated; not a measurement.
{"formula": "LiSbS2", "space_group": "C2/c", "property": "lattice thermal conductivity", "of": {"temperature_K": 600}, "method": {"name": "the phonons' Boltzmann equation with three-phonon, four-phonon and isotope scattering, and wave-like tunnelling between branches, on forces from r²SCAN", "program": "The DFT code, phono3py 4.13 and FourPhonon 1.3, with our own scripts for the force constants", "known_error": "In our tests near 300 K, some in PBEsol, crystals that were too anharmonic for this method or had imaginary modes came out at 0.3 to 4 times the measured value."}, "notes": ["The crystal is taken as perfectly ordered, and any mixing of its elements on one kind of site, as in a solid solution, would usually lower the conductivity, and greatly if their masses differ widely.", "Wavevectors q are in the reciprocal axes of the conventional cell.", "The values leave out spin–orbit coupling.", "The remaining notes are on the crystal's structure and ground state.", "A real form can lie above another if it is made at high pressure or temperature. DFT can also misrank two forms, as r²SCAN puts rutile above anatase, and hcp Co above bcc."], "caution": "Some of these results are doubtful; see the notes after them.", "structure": {"cell": {"a": 7.962, "b": 7.979, "c": 6.721, "beta": 126.03}, "sites": [["Li", "4e", 0, 0.1262, 0.25], ["Sb", "4e", 0, 0.6441, 0.25], ["S", "8f", 0.2288, 0.1531, 0.7422]], "relaxed_in": "r²SCAN", "starting_structure": "a calculated one from the Materials Project"}, "values": {"conductivity_W_per_m_K": null}, "ground_state": {"method": "r²SCAN", "program": "dft", "energy_above_hull_meV_per_atom": 15, "magnetic_order": "none"}, "notes_on_the_results": {"notes": ["The conductivity isn't settled, since in displacements as large as thermal motion's at 600 K the cubic forces are 30.8% of the harmonic ones, and we trust force constants of the lattice at rest only up to 30%. The fitted force constants give no imaginary phonon.", "Its phonons' widths are on average 84.5% of their frequencies, counting none as over 100%, where we trust this perturbation theory only up to 8%. The solution itself came to 0.33 W/(m K), as a mean over directions. That and the figures below may be far off, and count as no values. In our tests, crystals that were too anharmonic mostly came out at 0.4 to 0.9 times their measured conductivities, but CuI at 4 times. The force constants were fitted to the forces in 178 randomly displaced supercells, with Born charges found by perturbation theory with r²SCAN.", "By direction, the solution came to 0.38 W/(m K) along a, 0.29 along b and 0.32 along c, and its principal values are 0.29, 0.31 and 0.39. The lowest lies along b.", "The heat capacity is 1.89 MJ/(m³ K). In displacements as large as classical thermal motion's, the cubic forces are 31% of the harmonic ones. The strongest bonds set that figure, which says little of a loosely held atom. Over all the modes, most of which carry little heat, the phonons' widths are on average 84.5% of their frequencies. Four-phonon collisions make 64% of the scattering of those that carry the heat.", "Half of the heat is carried by phonons below 287 cm⁻¹, and nine tenths below 320, in a spectrum that reaches 343. Half is carried by free paths of over 0.20 nm, in modes that hold 4.5% of the heat capacity. Half is carried by phonons that are faster than 1.8 km/s, and half by those that live longer than 0.12 ps. These medians follow whichever modes still carry the heat, so more scattering can raise them.", "By frequency, in steps of 50 cm⁻¹ from zero, the shares of the heat are 19, 4, 2, 5, 8, 26 and 36%. By branch, counted from the lowest at each wavevector, the first 6 carry 6, 8, 6, 1, 1 and 1%, and the other 18 together 77%.", "These are the 8 modes with the largest shares of the heat on this mesh of 1,458 wavevectors, each with its number of equivalent wavevectors, its frequency, speed and lifetime, and their joint share: branch 3 at q = (0, 0, 1/9), ×2, 31 cm⁻¹, 4.4 km/s, 0.43 ps, 1.4%; branch 2 at q = (1/9, 0, −1/9), ×2, 14 cm⁻¹, 2.4 km/s, 1.0 ps, 0.9%; branch 2 at q = (1/9, 1/9, −1/9), ×4, 17 cm⁻¹, 2.2 km/s, 0.63 ps, 0.8%; branch 1 at q = (0, 0, 1/9), ×2, 12 cm⁻¹, 1.7 km/s, 1.6 ps, 0.7%; branch 3 at q = (0, 1/9, 0), ×2, 16 cm⁻¹, 3.4 km/s, 0.52 ps, 0.7%; branch 22 at q = (0, 1/9, 1/9), ×4, 274 cm⁻¹, 6.9 km/s, 0.09 ps, 0.7%; branch 2 at q = (0, 0, 1/9), ×2, 16 cm⁻¹, 2.5 km/s, 0.69 ps, 0.7%; branch 3 at q = (1/9, 1/9, 0), ×4, 29 cm⁻¹, 3.9 km/s, 0.19 ps, 0.7%. The modes nearest Γ also stand for the longer waves that the mesh misses, so their shares, and those of the lowest frequencies, depend on the mesh. The four-phonon rates are sampled at random, so the lifetime and share of a mode that is scattered mostly that way can be far off.", "It would be 30% higher without four-phonon scattering, the same with one isotope of each element, and the same by relaxation times, which treat every collision as resisting the flow. Tunnelling between modes gives 88% of it, or 0.29 W/(m K), which is left out of the shares of the heat above. In grains of 100 nm, whose walls scatter every phonon, it is 0.33 W/(m K), or 100% as much. That includes 0.29 W/(m K) of tunnelling, which was calculated again with the walls' scattering added to the modes' widths. Of the heat in those grains, tunnelling aside, half is carried below 287 cm⁻¹ and nine tenths below 320, and the lowest three branches carry 20%. With tunnelling, the conductivity within such a grain is 0.38 W/(m K) along a, 0.29 along b and 0.32 along c. Tunnelling isn't calculated again for the mean values without four-phonon scattering and with one isotope of each element, but is held at 0.29 W/(m K).", "By the fitted force constants, the lowest optical mode at Γ is 56 cm⁻¹, with 73% of its kinetic energy on S, 15% on Sb and 12% on Li; and the lowest mode of the waves that double the cell, at q = (1/2, 1/2, 0), is 14 cm⁻¹, with 72% of its kinetic energy on S and 24% on Sb. Under 40 cm⁻¹ the fit can be off by tens of cm⁻¹, and can hide a weak instability. A mode can be low because its atoms are heavy, so these shares needn't show which atom is held most loosely.", "At 600 K its phonons are strongly damped. Heat then also shifts their frequencies, which is left out, and can change the value by a third or more.", "A separate calculation of its harmonic spectrum, by frozen waves, found no imaginary mode at its own wavevectors.", "The remaining notes are on the crystal's structure and ground state.", "The crystal lies 15 meV per atom above another structure of this formula, one from our own calculations in space group Pnma.", "Without spin–orbit coupling, a narrow gap in r²SCAN of a compound of Sb, Te, Hg or Tl can be too wide as well as too narrow."]}, "run_times": {"this_property": ["Drawing of randomly displaced supercells: 2 s on 4 vCPUs (Intel Xeon).", "r²SCAN single point, 180 runs: from 6 s (24 atoms, 32 k-points) to 19 s (40 atoms, 32 k-points) on 16 vCPUs, summing to 33 min.", "r²SCAN single point, 2 runs (24 atoms, 18 k-points): 14 to 15 s each on 4 vCPUs (AMD EPYC).", "r²SCAN DFPT permittivity and Born charges with their ground state (8 atoms, 245 k-points, further k-points of its own for the field's response): 43 s on 16 vCPUs (AMD EPYC).", "phono3py and FourPhonon, phonon Boltzmann transport with three-phonon scattering and randomly sampled four-phonon processes, after a fit of force constants to given forces (8 atoms, 1,458 three-phonon q-points): 4.5 min on 16 vCPUs (AMD EPYC).", "Together these used 10 vCPU-hours."]}}